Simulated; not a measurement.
{"formula": "Y3Rh4Ge4", "space_group": "Immm", "property": "relaxed structure and formation energy", "method": {"name": "r²SCAN", "program": "dft", "known_error": "On alloys and other crystals with few anions or none in our tests, it missed measured formation enthalpies by 0.05 eV per atom and volumes by 1.5% on average. Its competing phases and elements may have used any of our builds. Put on one zero, their energies agreed within 0.13 meV per atom in nine of ten, but about one magnetic run in fifty ended in another state."}, "notes": ["A learned potential took the relaxation's first steps, and DFT finished it. No distortion of lower symmetry was looked for, except any that an order of spins or orbitals brings, so the crystal may be unstable against one.", "The hull is built from a list of measured and predicted phases of these elements, in the same method. Most of those were relaxed by a learned potential and then loosely by DFT, which in a few left the potential's cell as it was.", "In our tests the cohesive energies of 22 transition metals missed by 0.4 eV per atom on average, and a compound carries its elements' errors in proportion.", "The states at the Fermi level are averaged over about 0.1 eV.", "A label such as Y1 counts that element's sites, in the structure's order.", "The formation energy is relative to hcp Y (ferromagnetic in r²SCAN, unlike the real metal; the moments lower that metal by about 40 meV per Y atom), fcc Rh and diamond Ge.", "Our list of phases has no other structure of this formula, so none was compared."], "values": {"formation_energy_eV_per_atom": -0.981, "energy_above_hull_meV_per_atom": 27, "cohesive_energy_eV_per_atom": 5.49, "band_gap_eV": 0.0, "states_at_fermi_level_per_eV_per_atom": 0.45, "unenhanced_sommerfeld_coefficient_mJ_per_K2_per_mol_of_atoms": 1.05, "density_g_per_cm3": 7.77, "volume_Å3_per_atom": 18.82, "magnetic_order": "none", "dimensions_of_bonding": 3, "is_polar": false, "nearest_neighbours_Å": {"Rh–Ge": 2.42, "Y–Ge": 3.09}, "neighbours": {"Y1": "8 Ge at 3.14 Å and 4 Rh at 3.15 Å", "Y2": "6 Ge (2 at 3.09 and 4 at 3.16 Å) and 8 Rh (4 at 3.10, 2 at 3.29 and 2 at 3.37 Å)", "Rh1": "4 Ge (2 at 2.42 and 2 at 2.48 Å), 4 Rh at 2.89 Å and 4 Y (2 at 3.29 and 2 at 3.37 Å)", "Rh2": "3 Ge at 2.42 Å and 6 Y (4 at 3.10 and 2 at 3.15 Å)", "Ge1": "2 Rh at 2.42 Å, 1 Ge at 2.44 Å and 6 Y (2 at 3.09 and 4 at 3.14 Å)", "Ge2": "5 Rh (3 at 2.42 and 2 at 2.48 Å) and 4 Y at 3.16 Å"}, "shortest_distances_of_other_pairs_Å": {"Y–Y": 3.99}, "lowest_mixture_of_other_formulas": [{"formula": "YRhGe", "space_group": "Pnma", "share_of_atoms": 0.545, "formation_energy_eV_per_atom": -1.051, "structure_is_from": "the Materials Project"}, {"formula": "YRh2Ge2", "space_group": "I4/mmm", "share_of_atoms": 0.455, "formation_energy_eV_per_atom": -0.955, "structure_is_from": "the Materials Project"}], "energy_above_that_mixture_meV_per_atom": 27}, "structure": {"cell": {"a": 3.992, "b": 4.173, "c": 24.86}, "sites": [["Y", "2a", 0, 0, 0], ["Y", "4j", 0.5, 0, 0.3559], ["Rh", "4i", 0, 0, 0.2507], ["Rh", "4j", 0.5, 0, 0.0982], ["Ge", "4i", 0, 0, 0.4508], ["Ge", "4j", 0.5, 0, 0.1956]], "relaxed_in": "r²SCAN", "before_relaxation": {"source": "a guess, made by putting other elements into another crystal's structure, and relaxing or resizing it with learned potentials", "space_group": "Immm", "cell": {"a": 3.937, "b": 4.215, "c": 24.842}, "sites": [["Y", "2a", 0, 0, 0], ["Y", "4j", 0.5, 0, 0.3552], ["Rh", "4i", 0, 0, 0.2517], ["Rh", "4j", 0.5, 0, 0.0973], ["Ge", "4i", 0, 0, 0.4503], ["Ge", "4j", 0.5, 0, 0.1946]]}}, "notes_on_the_results": {"notes": ["The relaxed crystal is itself among the listed phases, one built by analogy with a form of Ce₃Rh₄Ge₄.", "No lower state came from starting with parallel or opposed spins."]}, "run_times": {"relaxation_and_ground_state": ["The learned potential PET-MAD, first guess at the structure, which DFT may not use (11 atoms): 10 s on 4 vCPUs (AMD EPYC).", "r²SCAN single point, 7 runs (11 atoms): from 13 s (144 k-points, light settings) to 34 s (144 k-points, spin-polarised, light settings) on 4 vCPUs (Intel Xeon), summing to 2.5 min.", "r²SCAN single point, 5 runs: from 10 s (11 atoms, 560 k-points) to 24 s (22 atoms, 100 k-points, spin-polarised, light settings) on 16 vCPUs (AMD EPYC), summing to 89 s.", "r²SCAN relaxation (11 atoms, 200 k-points, 5 steps): 12 s on 16 vCPUs (Intel Xeon).", "r²SCAN single point with band energies (11 atoms, 200 k-points, bands at 206 k-points): 10 s on 16 vCPUs (AMD EPYC).", "Together these used 40 vCPU-minutes."]}}